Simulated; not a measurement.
{"formula": "Na3Eu2(BO3)3", "space_group": "Amm2", "property": "magnetic ground state among collinear orders", "method": {"name": "r²SCAN", "program": "dft", "known_error": "On compounds whose moments are Eu's in our tests, it told rightly whether a magnet has a net moment or is an antiferromagnet in 40 of 65, gave a net moment to 25 of the 51 antiferromagnets, and gave moments to all 6 that have no magnetic order. Its competing phases and elements may have used any of our builds. Put on one zero, their energies agreed within 0.13 meV per atom in nine of ten, but about one magnetic run in fifty ended in another state."}, "notes": ["The moments are spins alone, and a site's is that within a sphere whose radius is about 0.4 of its atom's shortest bond.", "A label such as O4 counts that element's sites, in the structure's order.", "r²SCAN puts Eu's filled 4f levels too high, which narrows the gap of a compound of divalent Eu or closes it, and its volume can be 5% too small. It also binds trivalent Eu too weakly, by about 0.6 eV for each Eu atom beyond its usual error, in our test against measurement.", "Beside the open 4f shell of trivalent Ce, Eu or Yb, the gap in r²SCAN usually opens at the 4f levels, and was 4 to 8 times too narrow in our tests on five oxides."], "caution": "Some of these results are doubtful; see the notes after them.", "structure": {"cell": {"a": 5.082, "b": 11.115, "c": 6.96}, "sites": [["Na", "2a", 0, 0, 0], ["Na", "2a", 0, 0, 0.4311], ["Na", "2b", 0.5, 0, 0.6833], ["Eu", "4e", 0.5, 0.2134, 0.3188], ["B", "2b", 0.5, 0, 0.0977], ["B", "4d", 0, 0.2207, 0.6407], ["O", "2b", 0.5, 0, 0.2965], ["O", "4d", 0, 0.1671, 0.2206], ["O", "4e", 0.5, 0.1067, 0.9998], ["O", "8f", 0.2357, 0.1623, 0.608]], "relaxed_in": "r²SCAN", "starting_structure": "a guess, made by putting other elements into another crystal's structure, and relaxing or resizing it with learned potentials"}, "values": {"magnetic_order": "antiferromagnetic", "kind_of_order_is_decided_in_this_method": false, "net_moment_μB_per_formula_unit": 0.0, "site_moments_μB": {"Eu": [6.0, -6.0], "O4": [0.04, -0.04]}, "list_of_orders": [{"order": "the ground state's order (spins opposed in none of the Eu–Eu pairs at 3.60 Å, all at 4.69 Å and none at 5.10 Å)", "energy_meV_per_magnetic_atom": -61}, {"order": "spins opposed in none of the Eu–Eu pairs at 3.60 Å, all at 4.69 Å and all at 5.10 Å", "energy_meV_per_magnetic_atom": -59}, {"order": "spins opposed in half of the Eu–Eu pairs at 3.60 Å, all at 4.69 Å and all at 5.10 Å", "energy_meV_per_magnetic_atom": -59}, {"order": "spins opposed in none of the Eu–Eu pairs at 3.60 Å, none at 4.69 Å and all at 5.10 Å", "energy_meV_per_magnetic_atom": -59}, {"order": "parallel spins", "energy_meV_per_magnetic_atom": 0}]}, "ground_state": {"method": "r²SCAN", "program": "dft", "energy_above_hull_meV_per_atom": 15}, "notes_on_the_results": {"notes": ["By their coarse meshes of k-points, the list's energies can be several meV off.", "Its Eu has a moment of about 6 μB, which marks it as trivalent, or nearly so. The real trivalent ion has no moment in its ground state, since its orbital moment, which is left out here, cancels its spin. r²SCAN also puts its one empty majority-spin 4f level at or just above the Fermi level, which closes any real gap or makes it far too narrow.", "The magnetic order is undecided, since the states that were compared may fill their orbitals differently. The values are for the one that ends lowest. Spins are parallel out to 3.57 Å, and opposed in all of the Eu–Eu pairs at 4.74 Å and in none at 5.08 Å. The spins form alternating (110) layers, 2.3 Å apart. The pairs that O bridges at over 140° are Eu–O–Eu at 4.74 Å (173°), all opposed; and Eu–O–Eu at 5.08 Å (143°), all parallel.", "This is the lowest state found from 14 collinear starts. The list's distances and energies, per Eu, are from rougher runs with fewer k-points, on the structure relaxed from parallel spins. With the two compared states relaxed and with the full k-points, this state lies 69 meV per Eu below parallel spins. The list leaves out further states, from −56 up. In the list, the state at 0 is a metal.", "In our runs on such 4f spins, the parallel order and the best opposed one mostly lie within a few meV, so a difference this large probably comes from another filling of the 4f orbitals. So the order is in doubt."]}}